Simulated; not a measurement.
{"formula": "K5Pb3As3", "space_group": "Pnma", "property": "spin–orbit splittings at the band edges", "method": {"name": "r²SCAN with spin–orbit coupling", "program": "dft", "known_error": "In our tests on 11 semiconductors with no atom heavier than tellurium, r²SCAN's split-off energies were typically 5% under the measured ones (in Carrier and Wei, arXiv:cond-mat/0403409), while its gaps are usually too narrow, and its spin splittings have had only one test against measurement (Sakano et al., arXiv:1205.3005)."}, "notes": ["The bands, and so the gap, were made self-consistent with spin–orbit coupling, with no atom moved.", "The crystal has an inversion, which with time reversal keeps every level twofold, so no band's spins are split.", "The remaining notes are on the crystal's structure and ground state.", "Without spin–orbit coupling, the gap in r²SCAN+rVV10 of a compound of Pb, Bi or Po can be far wider than the real one, as it is in PbTe and Bi₂Te₃.", "With spin–orbit coupling a gap in r²SCAN+rVV10 is usually too narrow, so it needn't be nearer the real one than the gap without."], "caution": "The crystal's structure or ground state is in some doubt; see the notes after the results.", "structure": {"cell": {"a": 19.435, "b": 12.049, "c": 6.548}, "sites": [["K", "4a", 0, 0, 0], ["K", "4c", 0.1025, 0.25, 0.0469], ["K", "4c", 0.3788, 0.25, 0.2382], ["K", "8d", 0.1784, 0.5465, 0.269], ["Pb", "4c", 0.1951, 0.25, 0.5593], ["Pb", "8d", 0.0447, 0.1169, 0.5186], ["As", "4c", 0.4562, 0.25, 0.741], ["As", "8d", 0.153, 0.0513, 0.7639]], "relaxed_in": "r²SCAN+rVV10", "starting_structure": "a calculated one from the Materials Project"}, "values": {"r²SCAN_gap_without_the_coupling_eV": 1.06, "r²SCAN_gap_with_the_coupling_eV": 0.89, "valence_top_at": "Γ", "conduction_bottom_at": "Γ", "valence_spin_splitting_meV": 0, "valence_spin_splitting_coefficient_α_eV_Å": 0, "conduction_spin_splitting_meV": 0, "conduction_spin_splitting_coefficient_α_eV_Å": 0}, "ground_state": {"method": "r²SCAN+rVV10", "program": "dft", "energy_above_hull_meV_per_atom": 0, "magnetic_order": "none"}, "notes_on_the_results": {"notes": ["Without the coupling, neither edge is a threefold level that lies clear of the other bands, so no split-off energy is given.", "The remaining notes are on the crystal's structure and ground state.", "The ground state's band edges weren't searched for again with spin–orbit coupling, so its gap with that may be too wide."]}, "run_times": {"this_property": ["r²SCAN single point (44 atoms, 6 k-points): 42 s on 4 vCPUs (Intel Xeon).", "r²SCAN single point (44 atoms, 30 k-points): 30 s on 16 vCPUs (Intel Xeon).", "r²SCAN single point with band energies, 2 runs (44 atoms, 6 k-points): 55 s (bands at 22 k-points) and 63 s (bands at 25 k-points) on 16 vCPUs (Intel Xeon).", "r²SCAN+SOC single point with band energies (44 atoms, 6 k-points, with a search for the band edges over many further k-points): 2.4 min on 16 vCPUs (Intel Xeon).", "Together these used 81 vCPU-minutes."]}}